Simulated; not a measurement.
{"formula": "GdZnAl", "space_group": "P6_3/mmc", "property": "orbital make-up of the electronic states", "method": {"name": "r²SCAN, with Löwdin's projections of the states", "program": "our DFT code", "known_error": "In our tests on 61 crystals, our DFT code and VASP agreed within 0.05 eV on a centre and 1 point on a share nine times in ten, but another choice of orbitals often changes a share by 10 to 60% of itself, and typically moves a centre by 0.1 eV, or by 0.3 for an early metal's d and 0.7 for a metal's p."}, "notes": ["Our DFT code projects the states on free atoms' orbitals, made orthogonal by Löwdin's method, and our own script averages over energy, so counts and shares are approximate.", "A shell's centre is the mean energy of the middle 80% of its filled states, over all its element's atoms, and its marks are the means around their 10% and 90% points. Its count includes its share of the bonds, so a formally empty shell has one too.", "In our tests against measurement (in arXiv:1505.05245 and arXiv:2007.11150), r²SCAN put the d states of Zn and Cd 1.6 to 3.2 eV too high.", "r²SCAN puts Gd's filled 4f states about 3 eV too high, and its empty ones too low.", "Energies are from the Fermi level, and states are counted down to −12 eV, or −17 for Gd 5d, Zn 3d and Al 3p. A shell may have gaps between its marks, so its centre is a mean and needn't be a level. Weight in a distant band can pull a mark far out, and the centre too.", "Densities of states are of both spins, and are converged to about 5%, except beside narrow peaks and in dips. Those at the Fermi level are averaged over about 0.1 eV, so beside a steep edge they take in its tail.", "The rest of the states lies in shells that aren't named, such as most elements' outer s, or in no orbital, as between the atoms. Most metals' empty p shells aren't projected on, so their neighbours' counts and shares take in part of that weight.", "The d shell of Gd is wide enough to take in part of the neighbours' states, so its weight in the filled states and at the Fermi level can be too high.", "These states are calculated without spin–orbit coupling, which would split Gd 4f.", "The remaining notes are on the crystal's structure and ground state.", "A real form can lie above another if it is made at high pressure or temperature. DFT can also misrank two forms, as r²SCAN puts rutile above anatase, and hcp Co above bcc.", "r²SCAN can choose the wrong magnetic order in a metal."], "structure": {"cell": {"a": 4.494, "c": 7.209}, "sites": [["Gd", "2a", 0, 0, 0], ["Zn", "2c", "1/3", "2/3", 0.25], ["Al", "2d", "1/3", "2/3", 0.75]], "relaxed_in": "r²SCAN", "starting_structure": "a calculated one from the Materials Project"}, "values": {"filled_shells": {"Gd 5d": {"electrons_per_atom": 2.5, "centre_eV": -2.08, "lower_mark_eV": -5.7, "upper_mark_eV": -0.4}, "Gd 4f": {"electrons_per_atom": 7.0, "centre_eV": -5.28, "lower_mark_eV": -5.3, "upper_mark_eV": -5.2}, "Zn 3d": {"electrons_per_atom": 9.9, "centre_eV": -7.34, "lower_mark_eV": -7.5, "upper_mark_eV": -7.2}, "Al 3p": {"electrons_per_atom": 2.7, "centre_eV": -2.04, "lower_mark_eV": -5.5, "upper_mark_eV": -0.5}}, "states_at_the_fermi_level_per_eV_per_atom": 0.44, "mean_states_per_eV_per_atom_in_ranges_from_the_fermi_level": {"−1.5 to 0 eV": 0.63, "−0.3 to 0 eV": 0.44, "0 to 0.3 eV": 0.44, "0 to 1.5 eV": 0.45}, "shares_at_the_fermi_level_percent": {"Gd 5d": 56, "Al 3p": 29, "Gd 4f": 2, "Zn 3d": 1, "the rest": 12}, "states_at_the_fermi_level_per_eV_per_atom_of_its_element": {"Gd 5d": 0.73, "Gd 4f": 0.026, "Zn 3d": 0.014, "Al 3p": 0.37}}, "ground_state": {"method": "r²SCAN", "program": "our DFT code", "energy_above_hull_meV_per_atom": 15, "magnetic_order": "ferromagnetic"}, "notes_on_the_results": {"notes": ["Within 1.5 eV of the Fermi level the density of states, per eV and atom and averaged over about 0.1 eV, is highest (0.80) at −0.80 eV. Within 1.5 eV of the Fermi level it is lowest (0.40) at +0.40 eV.", "The remaining notes are on the crystal's structure and ground state.", "The crystal lies 15 meV per atom above another structure of this formula, one built by analogy with a form of SmZnAl, in space group C2/m."]}, "run_times": {"this_property": ["Our DFT code, r²SCAN single point with density of states, 2 runs (6 atoms, 2,601-point k-mesh for the density of states, spin-polarised): 18 s (405 k-points) and 38 s (1,568 k-points) on 16 vCPUs (AMD EPYC)."]}}